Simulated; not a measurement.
{"formula": "Sr2InNbO6", "space_group": "C2/m", "property": "band gap", "method": {"name": "HSE06, without phonons or spin–orbit coupling, but for the values that name the coupling", "program": "dft"}, "notes": ["Coordinates of k are in the reciprocal axes of the conventional cell."], "structure": {"cell": {"a": 9.924, "b": 5.746, "c": 5.786, "beta": 125.39}, "sites": [["Sr", "4i", 0.2496, 0, 0.7409], ["In", "2a", 0, 0, 0], ["Nb", "2d", 0, 0.5, 0.5], ["O", "4i", 0.261, 0, 0.1843], ["O", "8j", 0.0418, 0.2584, 0.303]], "relaxed_in": "r²SCAN", "starting_structure": "a calculated one from the Alexandria database"}, "values": {"band_gap_eV": 5.17, "gap_type": "direct", "valence_top_at": "zone-boundary point k = (1, 0, 0)", "conduction_bottom_at": "zone-boundary point k = (1, 0, 0)", "least_direct_gap_eV": 5.17, "band_gap_with_spin_orbit_eV": 5.16}, "ground_state": {"method": "r²SCAN", "program": "dft", "energy_above_hull_meV_per_atom": 0, "band_gap_eV": 4.13, "magnetic_order": "none"}, "notes_on_the_results": {"notes": ["The gap with spin–orbit coupling is HSE06's, less the 0.01 eV that the coupling takes from the gap in r²SCAN on this structure."], "on_the_method": {"known_error": "In our tests on 35 oxides of early transition metals to which it gave over 4 eV, HSE06's gap was always wider than the measured one, mostly an edge of absorption, by 1.0 eV on average."}}, "run_times": {"this_property": ["HSE06 single point with band energies (10 atoms, 48 k-points, bands at 5 k-points): 15 s on 16 vCPUs (AMD EPYC).", "r²SCAN+SOC single point with band energies (10 atoms, 4×4×4 k-mesh, with a search for the band edges over many further k-points): 7 s on 16 vCPUs (AMD EPYC).", "Together these used 5.9 vCPU-minutes.", "Of these, the runs added for a study of the band edges with spin–orbit coupling (methods run: r²SCAN+SOC) used 1.9 vCPU-minutes.", "A calculation may also rest on runs that weren't added for it."]}}